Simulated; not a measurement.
{"formula": "RbAuH2F8", "space_group": "C2/m", "property": "electric field gradients and quadrupole couplings", "method": {"name": "r²SCAN+rVV10", "program": "dft", "known_error": "These runs use's own PAW data, which differ from the ground state's."}, "notes": ["The gradients are for atoms at rest. Vzz is the tensor's principal value of largest size. A coupling is the size of eQVzz/h, for the isotope's tabulated quadrupole moment Q (Stone, IAEA, INDC(NDS)-0833, 2021). A site's number counts its element's sites in the structure's order.", "Spin–orbit coupling is left out, which can move the gradients at and beside Au. In our tests it moved some heavy elements' by next to nothing, and Bi's in Bi₂Se₃ by over half.", "Our tests had no ²H.", "The remaining notes are on the crystal's structure and ground state.", "In our tests on compounds of Rh, Ir, Pd, Pt or Au with oxygen or a halogen, the gap in r²SCAN+rVV10 was typically 30 to 50% narrower than HSE06's, which may itself be too wide."], "caution": "Some of these results are doubtful; see the notes after them.", "structure": {"cell": {"a": 8.299, "b": 5.398, "c": 7.826, "beta": 102.18}, "sites": [["Rb", "2a", 0, 0, 0], ["Au", "2c", 0, 0, 0.5], ["H", "4i", 0.3123, 0, 0.7596], ["F", "4i", 0.2355, 0, 0.5436], ["F", "4i", 0.3262, 0, 0.8832], ["F", "8j", 0.0143, 0.2431, 0.6795]], "relaxed_in": "r²SCAN+rVV10", "starting_structure": "a calculated one from the Alexandria database"}, "values": {"sites": {"Rb": {"Vzz_1e21_V_per_m2": 4.51, "asymmetry": 0.87, "isotope": "87Rb", "quadrupole_coupling_size_MHz": 14.6, "highest_NQR_line_MHz": 8.14}, "Au": {"Vzz_1e21_V_per_m2": 2.73, "asymmetry": 0.59, "Vzz_axis": "towards a neighbouring F", "isotope": "197Au", "quadrupole_coupling_size_MHz": 36.0, "highest_NQR_line_MHz": 19.0}, "H": {"Vzz_1e21_V_per_m2": 3.52, "asymmetry": 0.0, "isotope": "2H", "quadrupole_coupling_size_MHz": 0.244, "highest_NQR_line_MHz": 0.183}, "F1": {"Vzz_1e21_V_per_m2": 28.0, "asymmetry": 0.19}, "F2": {"Vzz_1e21_V_per_m2": 21.9, "asymmetry": 0.03}, "F3": {"Vzz_1e21_V_per_m2": 29.2, "asymmetry": 0.01}}}, "ground_state": {"method": "r²SCAN+rVV10", "program": "dft", "energy_above_hull_meV_per_atom": 38, "magnetic_order": "none"}, "notes_on_the_results": {"notes": ["By Löwdin's projections in the DFT code, Au's d orbitals hold 8.23 electrons, and dxy + dx²−y² − (dxz + dyz)/2 − dz² is +0.01, with z along the axis of Vzz. These counts move charge from anions to cations, so they compare only between sites with like neighbours, and to about 0.03 electron. A positive imbalance makes Vzz more positive, but uneven p orbitals, which aren't counted, often outweigh it.", "The gradient at Au is less sure than the known error says. Those of linear gold(I) were 11 to 38% too small, and those of square-planar gold(III) up to 1.9 mm/s off, most of all where the measured one is near zero.", "Where the asymmetry is near 1, Vzz's sign and axis say little.", "The remaining notes are on the crystal's structure and ground state.", "The crystal's relaxation began in space group P-1 with 12 atoms in the primitive cell, and ended within 0.03 Å of the higher symmetry of space group C2/m.", "The crystal's strongest bonds, judged by their lengths, formed layers before its relaxation, and now form a three-dimensional network."]}, "run_times": {"this_property": ["r²SCAN+rVV10 single point with electric field gradients (12 atoms, 256 k-points): 71 s on 4 vCPUs (Intel Xeon).", "r²SCAN+rVV10 single point (12 atoms, 256 k-points): 18 s on 16 vCPUs (Intel Xeon).", "Together these used 9.5 vCPU-minutes."]}}